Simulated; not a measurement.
{"formula": "TiFe2Co", "space_group": "F-43m", "property": "orbital make-up of the electronic states", "method": {"name": "r²SCAN, with Löwdin's projections of the states", "program": "our DFT code", "known_error": "In our tests on 61 crystals, our DFT code and VASP agreed within 0.05 eV on a centre and 1 point on a share nine times in ten, but another choice of orbitals often changes a share by 10 to 60% of itself, and typically moves a centre by 0.1 eV, or by 0.3 for an early metal's d and 0.7 for a metal's p."}, "notes": ["Our DFT code projects the states on free atoms' orbitals, made orthogonal by Löwdin's method, and our own script averages over energy, so counts and shares are approximate.", "A shell's centre is the mean energy of the middle 80% of its filled states, over all its element's atoms, and its marks are the means around their 10% and 90% points. Its count includes its share of the bonds, so a formally empty shell has one too.", "Energies are from the Fermi level, and states are counted down to −12 eV, or −17 for Ti 3d. A shell may have gaps between its marks, so its centre is a mean and needn't be a level. Weight in a distant band can pull a mark far out, and the centre too.", "Densities of states are of both spins, and are converged to about 5%, except beside narrow peaks and in dips. Those at the Fermi level are averaged over about 0.1 eV, so beside a steep edge they take in its tail.", "The rest of the states lies in shells that aren't named, such as most elements' outer s, or in no orbital, as between the atoms. Most metals' empty p shells aren't projected on, so their neighbours' counts and shares take in part of that weight.", "The remaining notes are on the crystal's structure and ground state.", "r²SCAN puts the magnetic metals Cr, Fe and Co too low in energy beside many of their compounds, so one that has been made can seem unstable, most of all where that element is among its competing phases.", "r²SCAN can give a metal moments that are too large, or that the real one lacks, and can choose the wrong order."], "structure": {"cell": {"a": 5.812}, "sites": [["Ti", "4a", 0, 0, 0], ["Fe", "4b", 0.5, 0.5, 0.5], ["Fe", "4c", 0.25, 0.25, 0.25], ["Co", "4d", 0.75, 0.75, 0.75]], "relaxed_in": "r²SCAN", "starting_structure": "a calculated one from the Open Quantum Materials Database"}, "values": {"filled_shells": {"Ti 3d": {"electrons_per_atom": 3.0, "centre_eV": -2.35, "lower_mark_eV": -4.4, "upper_mark_eV": -0.7}, "Fe 3d": {"electrons_per_atom": 6.8, "centre_eV": -2.45, "lower_mark_eV": -4.4, "upper_mark_eV": -0.8}, "Co 3d": {"electrons_per_atom": 7.8, "centre_eV": -2.52, "lower_mark_eV": -4.2, "upper_mark_eV": -1.2}}, "states_at_the_fermi_level_per_eV_per_atom": 0.47, "mean_states_per_eV_per_atom_in_ranges_from_the_fermi_level": {"−1.5 to 0 eV": 1.11, "−0.3 to 0 eV": 0.6, "0 to 0.3 eV": 0.35, "0 to 1.5 eV": 0.85}, "shares_at_the_fermi_level_percent": {"Fe 3d": 34, "Ti 3d": 20, "Co 3d": 18, "the rest": 28}, "states_at_the_fermi_level_per_eV_per_atom_of_its_element": {"Ti 3d": 0.38, "Fe 3d": 0.31, "Co 3d": 0.34}}, "ground_state": {"method": "r²SCAN", "program": "our DFT code", "energy_above_hull_meV_per_atom": 40, "magnetic_order": "ferrimagnetic"}, "notes_on_the_results": {"notes": ["Within 1.5 eV of the Fermi level the density of states, per eV and atom and averaged over about 0.1 eV, is highest (2.59) at the lower end of that range. Within 1.5 eV of the Fermi level it is lowest (0.35) at +0.20 eV."]}, "run_times": {"this_property": ["Our DFT code, r²SCAN single point with density of states (4 atoms, 11×11×11 k-mesh, 20×20×20 k-mesh for the density of states, spin-polarised): 48 s on 4 vCPUs (AMD EPYC)."]}}